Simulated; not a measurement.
{"material": "amorphous Hf₀.₉Pr₀.₁O₁.₉₅ on GaN", "family": "amorphous insulators on GaN and silicon carbide", "design": {"channel": "GaN", "host": "Hf", "guest": "Pr", "share": 0.1, "nitrogen": 0}, "what": "one periodic stack of partly crystallised Hf₀.₉Pr₀.₁O₁.₉₅ and GaN(0001), with two interfaces", "formula": "Ga120Hf32Pr4H18N120O79", "method": "Quenched from the melt with the learned potential PET-MAD, and partly relaxed in r²SCAN (our DFT code) with the channel's inner planes held. The barriers use this stack's line-up, HSE06 edges for the channel, and dielectric-dependent PBE0 edges for the vibrating glass. The channel is two mirrored halves, whose backs are capped with hydrogen and face each other across a gap.", "check_against_measurements": {"summary": "Barriers for holes were compared with 18 photoemission values from three groups, mostly of simple oxides on GaN. A change of insulator within one group's values was 0.63 eV off, against 1.03 eV for predicting no change, but among the metal oxides alone it was hardly better than predicting no change. Barriers for electrons failed the same check (1.6 eV off, no better than no change), and oxynitrides, the interface's own dipole and the other properties are unchecked.", "properties": {"barrier for holes": {"bar": "missed, with an error in a change of 0.63 eV, where 0.5 was allowed and predicting no change gives 1.03", "least_change_taken_as_resolved": "0.65 eV"}}, "failed": {"barrier for electrons": "an error in a change of 1.63 eV, against a bar of 0.50 and 1.60 for predicting no change"}}, "known_limit": "Against 12 measured cases on GaN and SiC, ten of this method's conduction edges were within about 0.8 eV, as often high as low. MgO's was about 3 eV too low, and that of an oxide of Al and Ti 1.5 eV too high. So a change in the barrier for electrons between insulators was no better than predicting none. Where our DFT code holds a lanthanide's 4f shell in the core, it uses pslibrary's PAW files with an added f projector. That projector was set by agreement with VASP, so a repeat in VASP isn't wholly independent.", "caveats": ["The learned potential treated Pr as La. DFT has Pr with its 4f shell in the core, so the edges leave out any 4f levels.", "By our own rule, a cell is partly crystallised if its cations' strongest Bragg peak is over half a perfect crystal's. Glassy ones have 0.15 to 0.4 of it, and some lie between.", "The hybrid's gaps of these glasses can miss those of real films by about 2 eV either way. Silica's is 9.9 eV against a measured 8.9 (Afanas'ev and Stesmans, 2000), and MgO's barriers on GaN are 2.3 eV for holes and 0.1 for electrons, against a measured 1.2 and 2.8 (Supardan and colleagues, 2019)."], "against_photoemission": "This very pair wasn't compared. In the check's HfO₂ on GaN, the barrier for holes is 0.31 eV above the median of 2 series of measurements (whose values span 1.3 eV). This design may miss by another amount.", "quench_ps": 13.8, "partly_crystallised": true, "strongest_bragg_peak_of_the_cations": 0.62, "barriers_ev": {"electrons": 1.698, "holes": 1.136}, "r2scan_gap_at_one_k_point_ev": 2.421, "largest_force_left_ev_angstrom": 0.032, "structure_from_learned_potential": {"lattice_angstrom": [[9.567, 5.524, 0.0], [-9.567, 5.524, 0.0], [0.0, 0.0, 44.737]], "sites_fractional": [["Ga", 0.9997, 0.4949, 0.6265], ["Ga", 0.1676, 0.8303, 0.6261], ["Ga", 0.0029, 0.998, 0.6276], ["Ga", 0.1628, 0.3293, 0.6257], ["Ga", 0.3398, 0.6687, 0.6263], ["Ga", 0.3364, 0.1643, 0.6285], ["Ga", 0.5074, 0.4987, 0.6236], ["Ga", 0.6689, 0.8301, 0.6257], ["Ga", 0.5013, 0.9943, 0.6269], ["Ga", 0.6704, 0.336, 0.6275], ["Ga", 0.8384, 0.6669, 0.6267], ["Ga", 0.8332, 0.1623, 0.6271], ["N", 0.1684, 0.6626, 0.6132], ["N", 0.3349, 0.9973, 0.613], ["N", 0.1697, 0.165, 0.6135], ["N", 0.3351, 0.4971, 0.6134], ["N", 0.5044, 0.8322, 0.6113], ["N", 0.5008, 0.3275, 0.6123], ["N", 0.6729, 0.6661, 0.6114], ["N", 0.8377, 0.9997, 0.6124], ["N", 0.6677, 0.1664, 0.614], ["N", 0.8361, 0.4993, 0.6124], ["N", 0.002, 0.833, 0.6124], ["N", 0.9973, 0.3295, 0.6118], ["Ga", 0.1668, 0.6661, 0.5692], ["Ga", 0.3337, 1.0, 0.5694], ["Ga", 0.1672, 0.166, 0.5695], ["Ga", 0.3333, 0.4998, 0.5691], ["Ga", 0.5007, 0.8335, 0.5685], ["Ga", 0.4998, 0.3315, 0.5689], ["Ga", 0.6682, 0.6673, 0.5683], ["Ga", 0.8343, 0.0003, 0.5691], ["Ga", 0.6669, 0.1668, 0.5697], ["Ga", 0.8334, 0.4999, 0.569], ["Ga", 0.9999, 0.8334, 0.569], ["Ga", 0.9992, 0.3327, 0.5686], ["N", 0.0, 0.5, 0.5548], ["N", 0.1667, 0.8333, 0.5548], ["N", 0.0, 0.0, 0.5548], ["N", 0.1667, 0.3333, 0.5548], ["N", 0.3333, 0.6667, 0.5548], ["N", 0.3333, 0.1667, 0.5548], ["N", 0.5, 0.5, 0.5548], ["N", 0.6667, 0.8333, 0.5548], ["N", 0.5, 0.0, 0.5548], ["N", 0.6667, 0.3333, 0.5548], ["N", 0.8333, 0.6667, 0.5548], ["N", 0.8333, 0.1667, 0.5548], ["Ga", 0.0, 0.5, 0.5111], ["Ga", 0.1667, 0.8333, 0.5111], ["Ga", 0.0, 0.0, 0.5111], ["Ga", 0.1667, 0.3333, 0.5111], ["Ga", 0.3333, 0.6667, 0.5111], ["Ga", 0.3333, 0.1667, 0.5111], ["Ga", 0.5, 0.5, 0.5111], ["Ga", 0.6667, 0.8333, 0.5111], ["Ga", 0.5, 0.0, 0.5111], ["Ga", 0.6667, 0.3333, 0.5111], ["Ga", 0.8333, 0.6667, 0.5111], ["Ga", 0.8333, 0.1667, 0.5111], ["N", 0.1667, 0.6667, 0.4967], ["N", 0.3333, 1.0, 0.4967], ["N", 0.1667, 0.1667, 0.4967], ["N", 0.3333, 0.5, 0.4967], ["N", 0.5, 0.8333, 0.4967], ["N", 0.5, 0.3333, 0.4967], ["N", 0.6667, 0.6667, 0.4967], ["N", 0.8333, 1.0, 0.4967], ["N", 0.6667, 0.1667, 0.4967], ["N", 0.8333, 0.5, 0.4967], ["N", 0.0, 0.8333, 0.4967], ["N", 1.0, 0.3333, 0.4967], ["Ga", 0.1667, 0.6667, 0.453], ["Ga", 0.3333, 1.0, 0.453], ["Ga", 0.1667, 0.1667, 0.453], ["Ga", 0.3333, 0.5, 0.453], ["Ga", 0.5, 0.8333, 0.453], ["Ga", 0.5, 0.3333, 0.453], ["Ga", 0.6667, 0.6667, 0.453], ["Ga", 0.8333, 1.0, 0.453], ["Ga", 0.6667, 0.1667, 0.453], ["Ga", 0.8333, 0.5, 0.453], ["Ga", 0.0, 0.8333, 0.453], ["Ga", 1.0, 0.3333, 0.453], ["N", 0.0, 0.5, 0.4387], ["N", 0.1667, 0.8333, 0.4387], ["N", 0.0, 0.0, 0.4387], ["N", 0.1667, 0.3333, 0.4387], ["N", 0.3333, 0.6667, 0.4387], ["N", 0.3333, 0.1667, 0.4387], ["N", 0.5, 0.5, 0.4387], ["N", 0.6667, 0.8333, 0.4387], ["N", 0.5, 0.0, 0.4387], ["N", 0.6667, 0.3333, 0.4387], ["N", 0.8333, 0.6667, 0.4387], ["N", 0.8333, 0.1667, 0.4387], ["Ga", 0.0, 0.5, 0.395], ["Ga", 0.1667, 0.8333, 0.395], ["Ga", 0.0, 0.0, 0.395], ["Ga", 0.1667, 0.3333, 0.395], ["Ga", 0.3333, 0.6667, 0.395], ["Ga", 0.3333, 0.1667, 0.395], ["Ga", 0.5, 0.5, 0.395], ["Ga", 0.6667, 0.8333, 0.395], ["Ga", 0.5, 0.0, 0.395], ["Ga", 0.6667, 0.3333, 0.395], ["Ga", 0.8333, 0.6667, 0.395], ["Ga", 0.8333, 0.1667, 0.395], ["N", 0.1667, 0.6667, 0.3806], ["N", 0.3333, 1.0, 0.3806], ["N", 0.1667, 0.1667, 0.3806], ["N", 0.3333, 0.5, 0.3806], ["N", 0.5, 0.8333, 0.3806], ["N", 0.5, 0.3333, 0.3806], ["N", 0.6667, 0.6667, 0.3806], ["N", 0.8333, 1.0, 0.3806], ["N", 0.6667, 0.1667, 0.3806], ["N", 0.8333, 0.5, 0.3806], ["N", 0.0, 0.8333, 0.3806], ["N", 1.0, 0.3333, 0.3806], ["H", 0.3333, 1.0, 0.3578], ["H", 0.1667, 0.1667, 0.3578], ["H", 0.3333, 0.5, 0.3578], ["H", 0.5, 0.8333, 0.3578], ["H", 0.6667, 0.6667, 0.3578], ["H", 0.6667, 0.1667, 0.3578], ["H", 0.8333, 0.5, 0.3578], ["H", 0.0, 0.8333, 0.3578], ["H", 1.0, 0.3333, 0.3578], ["Ga", 0.001, 0.5034, 0.0026], ["Ga", 0.1625, 0.8382, 0.0006], ["Ga", 0.9927, 0.0001, 0.9994], ["Ga", 0.1628, 0.337, 0.9988], ["Ga", 0.3298, 0.6736, 0.998], ["Ga", 0.3322, 0.1724, 0.9995], ["Ga", 0.4994, 0.5037, 0.9995], ["Ga", 0.6578, 0.8323, 0.0013], ["Ga", 0.5027, 0.0063, 0.0017], ["Ga", 0.6669, 0.3377, 0.0016], ["Ga", 0.8293, 0.6718, 0.0003], ["Ga", 0.8358, 0.1735, 0.0034], ["N", 0.1678, 0.6754, 0.0152], ["N", 0.3327, 0.0052, 0.0133], ["N", 0.162, 0.1676, 0.0133], ["N", 0.3307, 0.5052, 0.0124], ["N", 0.4944, 0.8359, 0.015], ["N", 0.4983, 0.3357, 0.0145], ["N", 0.6624, 0.668, 0.0152], ["N", 0.8274, 0.0001, 0.0146], ["N", 0.6677, 0.1724, 0.0159], ["N", 0.8331, 0.5063, 0.0145], ["N", 0.9959, 0.8371, 0.0143], ["N", 0.0034, 0.3384, 0.0164], ["Ga", 0.168, 0.6684, 0.0582], ["Ga", 0.3332, 0.0008, 0.0577], ["Ga", 0.1659, 0.1668, 0.0574], ["Ga", 0.3329, 0.501, 0.057], ["Ga", 0.4988, 0.8329, 0.0582], ["Ga", 0.4996, 0.3336, 0.058], ["Ga", 0.666, 0.6663, 0.0583], ["Ga", 0.8327, 0.9994, 0.0582], ["Ga", 0.6668, 0.1674, 0.0589], ["Ga", 0.8335, 0.5011, 0.0582], ["Ga", 0.9994, 0.8337, 0.058], ["Ga", 0.0015, 0.3343, 0.0591], ["N", 0.0, 0.5, 0.0724], ["N", 0.1667, 0.8333, 0.0724], ["N", 0.0, 0.0, 0.0724], ["N", 0.1667, 0.3333, 0.0724], ["N", 0.3333, 0.6667, 0.0724], ["N", 0.3333, 0.1667, 0.0724], ["N", 0.5, 0.5, 0.0724], ["N", 0.6667, 0.8333, 0.0724], ["N", 0.5, 0.0, 0.0724], ["N", 0.6667, 0.3333, 0.0724], ["N", 0.8333, 0.6667, 0.0724], ["N", 0.8333, 0.1667, 0.0724], ["Ga", 0.0, 0.5, 0.1161], ["Ga", 0.1667, 0.8333, 0.1161], ["Ga", 0.0, 0.0, 0.1161], ["Ga", 0.1667, 0.3333, 0.1161], ["Ga", 0.3333, 0.6667, 0.1161], ["Ga", 0.3333, 0.1667, 0.1161], ["Ga", 0.5, 0.5, 0.1161], ["Ga", 0.6667, 0.8333, 0.1161], ["Ga", 0.5, 0.0, 0.1161], ["Ga", 0.6667, 0.3333, 0.1161], ["Ga", 0.8333, 0.6667, 0.1161], ["Ga", 0.8333, 0.1667, 0.1161], ["N", 0.1667, 0.6667, 0.1304], ["N", 0.3333, 1.0, 0.1304], ["N", 0.1667, 0.1667, 0.1304], ["N", 0.3333, 0.5, 0.1304], ["N", 0.5, 0.8333, 0.1304], ["N", 0.5, 0.3333, 0.1304], ["N", 0.6667, 0.6667, 0.1304], ["N", 0.8333, 1.0, 0.1304], ["N", 0.6667, 0.1667, 0.1304], ["N", 0.8333, 0.5, 0.1304], ["N", 0.0, 0.8333, 0.1304], ["N", 1.0, 0.3333, 0.1304], ["Ga", 0.1667, 0.6667, 0.1742], ["Ga", 0.3333, 1.0, 0.1742], ["Ga", 0.1667, 0.1667, 0.1742], ["Ga", 0.3333, 0.5, 0.1742], ["Ga", 0.5, 0.8333, 0.1742], ["Ga", 0.5, 0.3333, 0.1742], ["Ga", 0.6667, 0.6667, 0.1742], ["Ga", 0.8333, 1.0, 0.1742], ["Ga", 0.6667, 0.1667, 0.1742], ["Ga", 0.8333, 0.5, 0.1742], ["Ga", 0.0, 0.8333, 0.1742], ["Ga", 1.0, 0.3333, 0.1742], ["N", 0.0, 0.5, 0.1885], ["N", 0.1667, 0.8333, 0.1885], ["N", 0.0, 0.0, 0.1885], ["N", 0.1667, 0.3333, 0.1885], ["N", 0.3333, 0.6667, 0.1885], ["N", 0.3333, 0.1667, 0.1885], ["N", 0.5, 0.5, 0.1885], ["N", 0.6667, 0.8333, 0.1885], ["N", 0.5, 0.0, 0.1885], ["N", 0.6667, 0.3333, 0.1885], ["N", 0.8333, 0.6667, 0.1885], ["N", 0.8333, 0.1667, 0.1885], ["Ga", 0.0, 0.5, 0.2322], ["Ga", 0.1667, 0.8333, 0.2322], ["Ga", 0.0, 0.0, 0.2322], ["Ga", 0.1667, 0.3333, 0.2322], ["Ga", 0.3333, 0.6667, 0.2322], ["Ga", 0.3333, 0.1667, 0.2322], ["Ga", 0.5, 0.5, 0.2322], ["Ga", 0.6667, 0.8333, 0.2322], ["Ga", 0.5, 0.0, 0.2322], ["Ga", 0.6667, 0.3333, 0.2322], ["Ga", 0.8333, 0.6667, 0.2322], ["Ga", 0.8333, 0.1667, 0.2322], ["N", 0.1667, 0.6667, 0.2465], ["N", 0.3333, 1.0, 0.2465], ["N", 0.1667, 0.1667, 0.2465], ["N", 0.3333, 0.5, 0.2465], ["N", 0.5, 0.8333, 0.2465], ["N", 0.5, 0.3333, 0.2465], ["N", 0.6667, 0.6667, 0.2465], ["N", 0.8333, 1.0, 0.2465], ["N", 0.6667, 0.1667, 0.2465], ["N", 0.8333, 0.5, 0.2465], ["N", 0.0, 0.8333, 0.2465], ["N", 1.0, 0.3333, 0.2465], ["H", 0.3333, 1.0, 0.2693], ["H", 0.1667, 0.1667, 0.2693], ["H", 0.3333, 0.5, 0.2693], ["H", 0.5, 0.8333, 0.2693], ["H", 0.6667, 0.6667, 0.2693], ["H", 0.6667, 0.1667, 0.2693], ["H", 0.8333, 0.5, 0.2693], ["H", 0.0, 0.8333, 0.2693], ["H", 1.0, 0.3333, 0.2693], ["O", 0.2532, 0.1691, 0.8465], ["O", 0.153, 0.3753, 0.7232], ["Pr", 0.5438, 0.1661, 0.6998], ["O", 0.3978, 0.1347, 0.8992], ["O", 0.626, 0.4635, 0.8513], ["Hf", 0.018, 0.65, 0.6949], ["O", 0.6949, 0.8306, 0.6655], ["O", 0.6208, 0.3776, 0.7288], ["O", 0.0092, 0.9283, 0.834], ["O", 0.5403, 0.0273, 0.9608], ["Hf", 0.7401, 0.0706, 0.7533], ["O", 0.0676, 0.1157, 0.7905], ["Hf", 0.6141, 0.7496, 0.7463], ["O", 0.6972, 0.2145, 0.7457], ["O", 0.7972, 0.8215, 0.7784], ["O", 0.3726, 0.6849, 0.6669], ["O", 0.1603, 0.3179, 0.9566], ["O", 0.5385, 0.504, 0.6642], ["Hf", 0.5473, 0.5807, 0.8815], ["O", 0.0648, 0.4069, 0.8528], ["O", 0.198, 0.6659, 0.7089], ["O", 0.9023, 0.2608, 0.9052], ["O", 0.2247, 0.643, 0.8262], ["O", 0.1846, 0.6912, 0.7738], ["O", 0.624, 0.9242, 0.7172], ["Hf", 0.1706, 0.2342, 0.7526], ["O", 0.3348, 0.2394, 0.7814], ["Hf", 0.8322, 0.9679, 0.6917], ["O", 0.4951, 0.4794, 0.9588], ["O", 0.7179, 0.3369, 0.9051], ["Hf", 0.7261, 0.5093, 0.9311], ["O", 0.2502, 0.9114, 0.8297], ["Hf", 0.9373, 0.7847, 0.755], ["O", 0.1392, 0.5763, 0.8982], ["O", 0.5014, 0.9779, 0.6675], ["O", 0.1021, 0.8858, 0.7824], ["O", 0.1415, 0.335, 0.6666], ["O", 0.9553, 0.9888, 0.9578], ["Hf", 0.7831, 0.4749, 0.8232], ["O", 0.1154, 0.0717, 0.7273], ["O", 0.0085, 0.9929, 0.6698], ["O", 0.6174, 0.7988, 0.9608], ["Pr", 0.4673, 0.7571, 0.8126], ["O", 0.3546, 0.3328, 0.7301], ["Hf", 0.9899, 0.3197, 0.694], ["Pr", 0.7307, 0.03, 0.8726], ["O", 0.5886, 0.7762, 0.9023], ["O", 0.039, 0.5235, 0.9634], ["O", 0.8686, 0.2157, 0.9633], ["O", 0.7718, 0.3269, 0.8514], ["Hf", 0.803, 0.4266, 0.7555], ["O", 0.3455, 0.9656, 0.7136], ["O", 0.7374, 0.666, 0.9036], ["Hf", 0.1324, 0.6734, 0.936], ["Hf", 0.9311, 0.4397, 0.8833], ["Hf", 0.872, 0.9635, 0.8118], ["O", 0.7469, 0.0142, 0.9294], ["O", 0.8496, 0.5965, 0.7267], ["Pr", 0.3567, 0.484, 0.692], ["O", 0.5094, 0.1072, 0.8489], ["O", 0.8433, 0.1532, 0.6691], ["O", 0.5937, 0.8924, 0.7733], ["Hf", 0.1808, 0.9926, 0.6952], ["O", 0.8879, 0.3893, 0.7956], ["O", 0.1472, 0.8195, 0.6672], ["O", 0.1632, 0.1743, 0.9112], ["O", 0.6506, 0.4053, 0.7865], ["O", 0.9614, 0.6021, 0.8448], ["O", 0.9541, 0.1326, 0.8445], ["O", 0.9023, 0.1416, 0.7242], ["O", 0.3498, 0.4958, 0.9002], ["Hf", 0.0786, 0.0579, 0.8704], ["O", 0.1424, 0.8465, 0.9586], ["Hf", 0.2421, 0.0136, 0.928], ["O", 0.3924, 0.7957, 0.8672], ["O", 0.986, 0.476, 0.6685], ["Hf", 0.3376, 0.3541, 0.9322], ["Hf", 0.1057, 0.7257, 0.811], ["O", 0.5265, 0.4086, 0.9056], ["Hf", 0.5025, 0.4189, 0.7616], ["O", 0.5785, 0.5779, 0.7226], ["Hf", 0.9981, 0.3026, 0.8125], ["Hf", 0.1849, 0.5566, 0.7473], ["Hf", 0.9784, 0.1575, 0.9331], ["Hf", 0.7066, 0.1859, 0.9362], ["O", 0.9017, 0.6239, 0.7853], ["O", 0.8558, 0.651, 0.6683], ["O", 0.0663, 0.8188, 0.7204], ["Hf", 0.6849, 0.5232, 0.693], ["O", 0.4363, 0.5831, 0.8463], ["O", 0.6735, 0.3563, 0.6691], ["O", 0.57, 0.0427, 0.9033], ["O", 0.1434, 0.3917, 0.7803], ["O", 0.3279, 0.7113, 0.9566], ["O", 0.3226, 0.177, 0.9576], ["Hf", 0.4999, 0.8633, 0.9316], ["Hf", 0.3509, 0.9526, 0.8711], ["O", 0.5146, 0.5943, 0.7783], ["O", 0.3358, 0.1501, 0.6701], ["Hf", 0.5657, 0.2768, 0.8738], ["O", 0.3128, 0.8716, 0.9172], ["O", 0.3996, 0.6721, 0.7325], ["Hf", 0.2609, 0.5751, 0.8652], ["O", 0.6943, 0.8729, 0.8353], ["O", 0.9727, 0.4532, 0.729], ["O", 0.8115, 0.8337, 0.7242], ["O", 0.8031, 0.6795, 0.9591], ["O", 0.6849, 0.3411, 0.9602], ["Hf", 0.7725, 0.8301, 0.9313], ["O", 0.838, 0.1214, 0.7928], ["Hf", 0.4044, 0.823, 0.6995], ["O", 0.1448, 0.9311, 0.8886], ["O", 0.9062, 0.983, 0.8989], ["O", 0.9235, 0.574, 0.9156], ["Hf", 0.2122, 0.0676, 0.8082]]}, "structure_after_r2scan": {"lattice_angstrom": [[9.567, 5.524, 0.0], [-9.567, 5.524, 0.0], [0.0, 0.0, 44.737]], "sites_fractional": [["Ga", 0.9994, 0.4938, 0.6265], ["Ga", 0.1671, 0.8291, 0.6262], ["Ga", 0.0026, 0.9969, 0.6276], ["Ga", 0.1639, 0.3292, 0.626], ["Ga", 0.3396, 0.6677, 0.6265], ["Ga", 0.3367, 0.163, 0.6288], ["Ga", 0.5063, 0.4972, 0.624], ["Ga", 0.6689, 0.8292, 0.6258], ["Ga", 0.5014, 0.9937, 0.6272], ["Ga", 0.6699, 0.3344, 0.6276], ["Ga", 0.8377, 0.6653, 0.6269], ["Ga", 0.8336, 0.1614, 0.627], ["N", 0.1682, 0.6617, 0.6132], ["N", 0.3347, 0.9962, 0.6131], ["N", 0.17, 0.1642, 0.6137], ["N", 0.3354, 0.4969, 0.6132], ["N", 0.5044, 0.8316, 0.6115], ["N", 0.5007, 0.3266, 0.6124], ["N", 0.6722, 0.6645, 0.6116], ["N", 0.8377, 0.9986, 0.6124], ["N", 0.668, 0.1653, 0.614], ["N", 0.8357, 0.4981, 0.6124], ["N", 0.0016, 0.8316, 0.6125], ["N", 0.9979, 0.3286, 0.6119], ["Ga", 0.1668, 0.666, 0.5693], ["Ga", 0.3337, 0.9999, 0.5695], ["Ga", 0.1673, 0.166, 0.5697], ["Ga", 0.3334, 0.4998, 0.5692], ["Ga", 0.5008, 0.8336, 0.5687], ["Ga", 0.4998, 0.3314, 0.569], ["Ga", 0.6682, 0.6671, 0.5686], ["Ga", 0.8343, 0.0002, 0.5692], ["Ga", 0.6669, 0.1667, 0.5698], ["Ga", 0.8334, 0.4998, 0.5691], ["Ga", 0.9998, 0.8332, 0.5691], ["Ga", 0.9993, 0.3326, 0.5688], ["N", 0.0, 0.5, 0.5548], ["N", 0.1667, 0.8333, 0.5548], ["N", 0.0, 0.0, 0.5548], ["N", 0.1667, 0.3333, 0.5548], ["N", 0.3333, 0.6667, 0.5548], ["N", 0.3333, 0.1667, 0.5548], ["N", 0.5, 0.5, 0.5548], ["N", 0.6667, 0.8333, 0.5548], ["N", 0.5, 0.0, 0.5548], ["N", 0.6667, 0.3333, 0.5548], ["N", 0.8333, 0.6667, 0.5548], ["N", 0.8333, 0.1667, 0.5548], ["Ga", 0.0, 0.5, 0.5111], ["Ga", 0.1667, 0.8333, 0.5111], ["Ga", 0.0, 0.0, 0.5111], ["Ga", 0.1667, 0.3333, 0.5111], ["Ga", 0.3333, 0.6667, 0.5111], ["Ga", 0.3333, 0.1667, 0.5111], ["Ga", 0.5, 0.5, 0.5111], ["Ga", 0.6667, 0.8333, 0.5111], ["Ga", 0.5, 0.0, 0.5111], ["Ga", 0.6667, 0.3333, 0.5111], ["Ga", 0.8333, 0.6667, 0.5111], ["Ga", 0.8333, 0.1667, 0.5111], ["N", 0.1667, 0.6667, 0.4967], ["N", 0.3333, 1.0, 0.4967], ["N", 0.1667, 0.1667, 0.4967], ["N", 0.3333, 0.5, 0.4967], ["N", 0.5, 0.8333, 0.4967], ["N", 0.5, 0.3333, 0.4967], ["N", 0.6667, 0.6667, 0.4967], ["N", 0.8333, 1.0, 0.4967], ["N", 0.6667, 0.1667, 0.4967], ["N", 0.8333, 0.5, 0.4967], ["N", 0.0, 0.8333, 0.4967], ["N", 1.0, 0.3333, 0.4967], ["Ga", 0.1667, 0.6667, 0.453], ["Ga", 0.3333, 1.0, 0.453], ["Ga", 0.1667, 0.1667, 0.453], ["Ga", 0.3333, 0.5, 0.453], ["Ga", 0.5, 0.8333, 0.453], ["Ga", 0.5, 0.3333, 0.453], ["Ga", 0.6667, 0.6667, 0.453], ["Ga", 0.8333, 1.0, 0.453], ["Ga", 0.6667, 0.1667, 0.453], ["Ga", 0.8333, 0.5, 0.453], ["Ga", 0.0, 0.8333, 0.453], ["Ga", 1.0, 0.3333, 0.453], ["N", 0.0, 0.5, 0.4387], ["N", 0.1667, 0.8333, 0.4387], ["N", 0.0, 0.0, 0.4387], ["N", 0.1667, 0.3333, 0.4387], ["N", 0.3333, 0.6667, 0.4387], ["N", 0.3333, 0.1667, 0.4387], ["N", 0.5, 0.5, 0.4387], ["N", 0.6667, 0.8333, 0.4387], ["N", 0.5, 0.0, 0.4387], ["N", 0.6667, 0.3333, 0.4387], ["N", 0.8333, 0.6667, 0.4387], ["N", 0.8333, 0.1667, 0.4387], ["Ga", 0.0, 0.5, 0.395], ["Ga", 0.1667, 0.8333, 0.395], ["Ga", 0.0, 0.0, 0.395], ["Ga", 0.1667, 0.3333, 0.395], ["Ga", 0.3333, 0.6667, 0.395], ["Ga", 0.3333, 0.1667, 0.395], ["Ga", 0.5, 0.5, 0.395], ["Ga", 0.6667, 0.8333, 0.395], ["Ga", 0.5, 0.0, 0.395], ["Ga", 0.6667, 0.3333, 0.395], ["Ga", 0.8333, 0.6667, 0.395], ["Ga", 0.8333, 0.1667, 0.395], ["N", 0.1667, 0.6667, 0.3806], ["N", 0.3333, 1.0, 0.3806], ["N", 0.1667, 0.1667, 0.3806], ["N", 0.3333, 0.5, 0.3806], ["N", 0.5, 0.8333, 0.3806], ["N", 0.5, 0.3333, 0.3806], ["N", 0.6667, 0.6667, 0.3806], ["N", 0.8333, 1.0, 0.3806], ["N", 0.6667, 0.1667, 0.3806], ["N", 0.8333, 0.5, 0.3806], ["N", 0.0, 0.8333, 0.3806], ["N", 1.0, 0.3333, 0.3806], ["H", 0.3333, 1.0, 0.3578], ["H", 0.1667, 0.1667, 0.3578], ["H", 0.3333, 0.5, 0.3578], ["H", 0.5, 0.8333, 0.3578], ["H", 0.6667, 0.6667, 0.3578], ["H", 0.6667, 0.1667, 0.3578], ["H", 0.8333, 0.5, 0.3578], ["H", 0.0, 0.8333, 0.3578], ["H", 1.0, 0.3333, 0.3578], ["Ga", 0.0015, 0.503, 0.0023], ["Ga", 0.1624, 0.8371, 0.0002], ["Ga", 0.9921, 0.9986, 0.9995], ["Ga", 0.1636, 0.3357, 0.9985], ["Ga", 0.3303, 0.673, 0.998], ["Ga", 0.3325, 0.171, 0.9992], ["Ga", 0.4977, 0.5028, 0.9999], ["Ga", 0.6579, 0.8313, 0.0013], ["Ga", 0.503, 0.0054, 0.0015], ["Ga", 0.667, 0.3372, 0.0013], ["Ga", 0.8289, 0.6698, 0.0003], ["Ga", 0.8362, 0.1727, 0.0034], ["N", 0.1682, 0.6749, 0.015], ["N", 0.3327, 0.0039, 0.0133], ["N", 0.1623, 0.1665, 0.0132], ["N", 0.3294, 0.5044, 0.0128], ["N", 0.4948, 0.8354, 0.015], ["N", 0.4983, 0.3349, 0.0144], ["N", 0.6625, 0.6671, 0.0152], ["N", 0.8275, 0.9994, 0.0147], ["N", 0.668, 0.1719, 0.0157], ["N", 0.8334, 0.5052, 0.0146], ["N", 0.9959, 0.8357, 0.0142], ["N", 0.0041, 0.3381, 0.0161], ["Ga", 0.168, 0.6684, 0.058], ["Ga", 0.3331, 0.0006, 0.0575], ["Ga", 0.1659, 0.1668, 0.0573], ["Ga", 0.3324, 0.5009, 0.057], ["Ga", 0.4987, 0.8329, 0.0582], ["Ga", 0.4996, 0.3334, 0.0579], ["Ga", 0.666, 0.6663, 0.0583], ["Ga", 0.8326, 0.9993, 0.0582], ["Ga", 0.6667, 0.1674, 0.0588], ["Ga", 0.8335, 0.501, 0.0581], ["Ga", 0.9994, 0.8336, 0.0579], ["Ga", 0.0018, 0.3344, 0.0588], ["N", 0.0, 0.5, 0.0724], ["N", 0.1667, 0.8333, 0.0724], ["N", 0.0, 0.0, 0.0724], ["N", 0.1667, 0.3333, 0.0724], ["N", 0.3333, 0.6667, 0.0724], ["N", 0.3333, 0.1667, 0.0724], ["N", 0.5, 0.5, 0.0724], ["N", 0.6667, 0.8333, 0.0724], ["N", 0.5, 0.0, 0.0724], ["N", 0.6667, 0.3333, 0.0724], ["N", 0.8333, 0.6667, 0.0724], ["N", 0.8333, 0.1667, 0.0724], ["Ga", 0.0, 0.5, 0.1161], ["Ga", 0.1667, 0.8333, 0.1161], ["Ga", 0.0, 0.0, 0.1161], ["Ga", 0.1667, 0.3333, 0.1161], ["Ga", 0.3333, 0.6667, 0.1161], ["Ga", 0.3333, 0.1667, 0.1161], ["Ga", 0.5, 0.5, 0.1161], ["Ga", 0.6667, 0.8333, 0.1161], ["Ga", 0.5, 0.0, 0.1161], ["Ga", 0.6667, 0.3333, 0.1161], ["Ga", 0.8333, 0.6667, 0.1161], ["Ga", 0.8333, 0.1667, 0.1161], ["N", 0.1667, 0.6667, 0.1304], ["N", 0.3333, 1.0, 0.1304], ["N", 0.1667, 0.1667, 0.1304], ["N", 0.3333, 0.5, 0.1304], ["N", 0.5, 0.8333, 0.1304], ["N", 0.5, 0.3333, 0.1304], ["N", 0.6667, 0.6667, 0.1304], ["N", 0.8333, 1.0, 0.1304], ["N", 0.6667, 0.1667, 0.1304], ["N", 0.8333, 0.5, 0.1304], ["N", 0.0, 0.8333, 0.1304], ["N", 1.0, 0.3333, 0.1304], ["Ga", 0.1667, 0.6667, 0.1742], ["Ga", 0.3333, 1.0, 0.1742], ["Ga", 0.1667, 0.1667, 0.1742], ["Ga", 0.3333, 0.5, 0.1742], ["Ga", 0.5, 0.8333, 0.1742], ["Ga", 0.5, 0.3333, 0.1742], ["Ga", 0.6667, 0.6667, 0.1742], ["Ga", 0.8333, 1.0, 0.1742], ["Ga", 0.6667, 0.1667, 0.1742], ["Ga", 0.8333, 0.5, 0.1742], ["Ga", 0.0, 0.8333, 0.1742], ["Ga", 1.0, 0.3333, 0.1742], ["N", 0.0, 0.5, 0.1885], ["N", 0.1667, 0.8333, 0.1885], ["N", 0.0, 0.0, 0.1885], ["N", 0.1667, 0.3333, 0.1885], ["N", 0.3333, 0.6667, 0.1885], ["N", 0.3333, 0.1667, 0.1885], ["N", 0.5, 0.5, 0.1885], ["N", 0.6667, 0.8333, 0.1885], ["N", 0.5, 0.0, 0.1885], ["N", 0.6667, 0.3333, 0.1885], ["N", 0.8333, 0.6667, 0.1885], ["N", 0.8333, 0.1667, 0.1885], ["Ga", 0.0, 0.5, 0.2322], ["Ga", 0.1667, 0.8333, 0.2322], ["Ga", 0.0, 0.0, 0.2322], ["Ga", 0.1667, 0.3333, 0.2322], ["Ga", 0.3333, 0.6667, 0.2322], ["Ga", 0.3333, 0.1667, 0.2322], ["Ga", 0.5, 0.5, 0.2322], ["Ga", 0.6667, 0.8333, 0.2322], ["Ga", 0.5, 0.0, 0.2322], ["Ga", 0.6667, 0.3333, 0.2322], ["Ga", 0.8333, 0.6667, 0.2322], ["Ga", 0.8333, 0.1667, 0.2322], ["N", 0.1667, 0.6667, 0.2465], ["N", 0.3333, 1.0, 0.2465], ["N", 0.1667, 0.1667, 0.2465], ["N", 0.3333, 0.5, 0.2465], ["N", 0.5, 0.8333, 0.2465], ["N", 0.5, 0.3333, 0.2465], ["N", 0.6667, 0.6667, 0.2465], ["N", 0.8333, 1.0, 0.2465], ["N", 0.6667, 0.1667, 0.2465], ["N", 0.8333, 0.5, 0.2465], ["N", 0.0, 0.8333, 0.2465], ["N", 1.0, 0.3333, 0.2465], ["H", 0.3333, 1.0, 0.2693], ["H", 0.1667, 0.1667, 0.2693], ["H", 0.3333, 0.5, 0.2693], ["H", 0.5, 0.8333, 0.2693], ["H", 0.6667, 0.6667, 0.2693], ["H", 0.6667, 0.1667, 0.2693], ["H", 0.8333, 0.5, 0.2693], ["H", 0.0, 0.8333, 0.2693], ["H", 1.0, 0.3333, 0.2693], ["O", 0.2468, 0.1638, 0.8462], ["O", 0.1515, 0.3736, 0.7231], ["Pr", 0.5412, 0.1634, 0.7005], ["O", 0.3967, 0.1313, 0.8986], ["O", 0.6271, 0.4549, 0.852], ["Hf", 0.0152, 0.6468, 0.695], ["O", 0.6958, 0.8302, 0.6656], ["O", 0.6165, 0.374, 0.7289], ["O", 0.0047, 0.9206, 0.8337], ["O", 0.5414, 0.0247, 0.9608], ["Hf", 0.738, 0.0675, 0.7528], ["O", 0.0667, 0.117, 0.7911], ["Hf", 0.6128, 0.7474, 0.7464], ["O", 0.694, 0.2102, 0.7449], ["O", 0.7935, 0.8118, 0.7788], ["O", 0.3708, 0.6844, 0.6669], ["O", 0.1594, 0.3111, 0.9565], ["O", 0.5327, 0.4982, 0.6645], ["Hf", 0.5484, 0.5718, 0.8813], ["O", 0.068, 0.4022, 0.8519], ["O", 0.1961, 0.6651, 0.7091], ["O", 0.9064, 0.254, 0.9047], ["O", 0.2255, 0.642, 0.8265], ["O", 0.1889, 0.691, 0.7739], ["O", 0.6231, 0.9225, 0.7169], ["Hf", 0.169, 0.2329, 0.7525], ["O", 0.334, 0.2362, 0.7814], ["Hf", 0.8328, 0.9666, 0.6918], ["O", 0.4803, 0.4765, 0.9597], ["O", 0.7272, 0.3366, 0.9052], ["Hf", 0.7365, 0.5085, 0.93], ["O", 0.2484, 0.908, 0.829], ["Hf", 0.9348, 0.7785, 0.7551], ["O", 0.144, 0.5696, 0.8982], ["O", 0.5023, 0.9786, 0.6678], ["O", 0.0987, 0.8825, 0.7821], ["O", 0.1462, 0.3382, 0.6667], ["O", 0.9519, 0.9829, 0.9581], ["Hf", 0.7834, 0.4647, 0.8233], ["O", 0.1156, 0.0709, 0.7273], ["O", 0.0082, 0.991, 0.6697], ["O", 0.6172, 0.7966, 0.9611], ["Pr", 0.4676, 0.7514, 0.8128], ["O", 0.3531, 0.3335, 0.7305], ["Hf", 0.9913, 0.3191, 0.6937], ["Pr", 0.7337, 0.0224, 0.8738], ["O", 0.5882, 0.771, 0.9025], ["O", 0.035, 0.5248, 0.9629], ["O", 0.8688, 0.2098, 0.9633], ["O", 0.773, 0.3177, 0.8517], ["Hf", 0.8002, 0.4219, 0.7554], ["O", 0.3424, 0.9626, 0.714], ["O", 0.7384, 0.6617, 0.9035], ["Hf", 0.1355, 0.6719, 0.9351], ["Hf", 0.9364, 0.434, 0.8827], ["Hf", 0.8673, 0.9569, 0.8115], ["O", 0.7435, 0.0082, 0.9291], ["O", 0.8462, 0.5918, 0.7265], ["Pr", 0.3577, 0.4889, 0.6933], ["O", 0.5074, 0.1031, 0.8482], ["O", 0.8465, 0.1524, 0.6688], ["O", 0.5913, 0.8894, 0.773], ["Hf", 0.1795, 0.9898, 0.6954], ["O", 0.8835, 0.3786, 0.7954], ["O", 0.1463, 0.8166, 0.6672], ["O", 0.1614, 0.1632, 0.9115], ["O", 0.6509, 0.4054, 0.7865], ["O", 0.961, 0.5935, 0.8444], ["O", 0.9498, 0.1248, 0.8445], ["O", 0.9019, 0.1402, 0.7242], ["O", 0.3506, 0.4863, 0.8993], ["Hf", 0.0746, 0.0486, 0.87], ["O", 0.1442, 0.8447, 0.9582], ["Hf", 0.2418, 0.0105, 0.9274], ["O", 0.3952, 0.7938, 0.8665], ["O", 0.9862, 0.4747, 0.6683], ["Hf", 0.3395, 0.3484, 0.9318], ["Hf", 0.1054, 0.7214, 0.8108], ["O", 0.532, 0.4039, 0.9068], ["Hf", 0.4999, 0.416, 0.7621], ["O", 0.5785, 0.577, 0.7226], ["Hf", 0.9975, 0.2938, 0.812], ["Hf", 0.1833, 0.5546, 0.7472], ["Hf", 0.9795, 0.1528, 0.9332], ["Hf", 0.7079, 0.1831, 0.9362], ["O", 0.904, 0.617, 0.7848], ["O", 0.8521, 0.647, 0.6683], ["O", 0.0625, 0.816, 0.7202], ["Hf", 0.6807, 0.518, 0.6929], ["O", 0.4389, 0.5778, 0.8462], ["O", 0.6712, 0.3513, 0.6691], ["O", 0.5738, 0.0475, 0.903], ["O", 0.1422, 0.3894, 0.7799], ["O", 0.3292, 0.7101, 0.9567], ["O", 0.3262, 0.1723, 0.9574], ["Hf", 0.5009, 0.8612, 0.9311], ["Hf", 0.3494, 0.9479, 0.8701], ["O", 0.5099, 0.5922, 0.7783], ["O", 0.337, 0.1463, 0.6703], ["Hf", 0.5695, 0.2685, 0.8745], ["O", 0.3151, 0.8691, 0.9165], ["O", 0.3976, 0.6687, 0.7319], ["Hf", 0.2639, 0.5705, 0.8647], ["O", 0.6915, 0.8683, 0.8351], ["O", 0.9714, 0.4514, 0.7288], ["O", 0.8115, 0.8345, 0.7246], ["O", 0.8017, 0.6729, 0.9592], ["O", 0.6865, 0.3401, 0.9601], ["Hf", 0.7702, 0.8244, 0.9314], ["O", 0.8357, 0.1146, 0.7921], ["Hf", 0.4026, 0.8225, 0.6996], ["O", 0.1452, 0.9246, 0.8879], ["O", 0.9038, 0.9753, 0.8991], ["O", 0.9312, 0.5763, 0.9137], ["Hf", 0.2098, 0.0642, 0.8078]]}, "definitions": "The barrier for holes is the channel's valence edge less the insulator's, and that for electrons is the insulator's conduction edge less the channel's. By our own rule, the glass's valence edge passes over one filled level for every 20 anions, which in oxides usually puts it 0.2 to 0.7 eV under the highest, and with nitrogen can put it further. Its conduction edge passes over up to as many empty levels that are spread over fewer than ten atoms.", "run_times": ["r²SCAN and HSE06 on the channel's crystal in our DFT code (4 atoms): 11 s on 16 vCPUs (Intel Xeon).", "melt, quench and vibrations of the glass with PET-MAD, 6 runs (106 atoms): 1,609 to 2,094 s each on 4 vCPUs (AMD EPYC).", "r²SCAN relaxation of the glass in our DFT code, 6 runs (106 atoms): 144 to 896 s each on 16 vCPUs (AMD EPYC, Intel Xeon).", "levels of the glass in our DFT code, once with HSE06 and twice with dielectric-dependent PBE0, 6 runs (106 atoms): 739 to 2,829 s each on 16 vCPUs (Intel Xeon).", "melt and quench of the insulator on the channel with PET-MAD, 10 runs (283 atoms): 890 to 1,595 s each on 16 vCPUs (AMD EPYC, Intel Xeon).", "r²SCAN relaxation of the stack in our DFT code, 10 runs (373 atoms): 545 to 998 s each on 16 vCPUs (Intel Xeon)."]}